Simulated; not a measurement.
{"formula": "SrCa3Mn3TiO12", "space_group": "Amm2", "property": "band gap", "method": {"name": "HSE06, without phonons or spin–orbit coupling", "program": "dft", "known_error": "In our tests on 44 magnetic insulators of 3d metals, HSE06 missed the measured gap, mostly an edge of absorption, by 0.7 eV on average, and was usually too wide."}, "notes": ["The remaining notes are on the crystal's structure and ground state.", "r²SCAN+U can choose the wrong magnetic order, or give one to a crystal that really has none."], "structure": {"cell": {"a": 3.781, "b": 10.675, "c": 10.683}, "sites": [["Sr", "2a", 0, 0, 0.0005], ["Ca", "2a", 0, 0, 0.4938], ["Ca", "4d", 0, 0.2461, 0.2489], ["Mn", "2b", 0.5, 0, 0.2501], ["Mn", "4e", 0.5, 0.2485, 0.4983], ["Ti", "2b", 0.5, 0, 0.7458], ["O", "2a", 0, 0, 0.2528], ["O", "2a", 0, 0, 0.7471], ["O", "4d", 0, 0.2462, 0.4987], ["O", "4e", 0.5, 0.1236, 0.3744], ["O", "4e", 0.5, 0.1265, 0.6204], ["O", "4e", 0.5, 0.1278, 0.1275], ["O", "4e", 0.5, 0.1298, 0.8741]], "relaxed_in": "r²SCAN+U (U = 1.7 eV on Mn and 1.4 eV on Ti)", "starting_structure": "a calculated one from the Materials Project"}, "values": {"band_gap_eV": 1.91, "gap_type": null, "least_direct_gap_eV": null, "sizes_of_the_largest_moments_within_atomic_spheres_μB": {"Mn": 2.52}}, "ground_state": {"method": "r²SCAN+U", "program": "dft", "energy_above_hull_meV_per_atom": 55, "band_gap_eV": 0.84, "magnetic_order": "antiferromagnetic"}, "notes_on_the_results": {"notes": ["Whether the gap is direct is left open, since the calculated cell, of 40 atoms, is nearly 8 copies of a smaller one, whose bands it folds together."]}, "run_times": {"this_property": ["HSE06 single point with band energies (40 atoms, 3×3×3 k-mesh, bands at 4 k-points, spin-polarised): 82 s on 32 vCPUs (AMD EPYC)."]}}